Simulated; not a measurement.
{"formula": "Pr2Sn2O7", "space_group": "Fd-3m", "property": "Bader charges", "method": {"name": "r²SCAN, with Bader's analysis of the density", "program": "our DFT code", "known_error": "In our tests on ten compounds of lanthanides with 4f in the core, our DFT code's charge on the lanthanide was 0.03 to 0.08 e higher than VASP's, and no other element's differed by more."}, "notes": ["Sites are numbered by element in the order of the structure's list, and are given only where an element's atoms differ by 0.05 e or more.", "A Bader charge is not an oxidation state: in a salt it's usually smaller, and in an alloy it also counts how the atoms share the space.", "Our own script averages the atoms' charges, and gives any maximum of the density on a bond between two like atoms of a non-metal or metalloid to those atoms.", "The values leave out spin–orbit coupling.", "The remaining notes are on the crystal's structure and ground state.", "Pr is calculated as trivalent, with its 4f electrons held in the core, so their moment and levels are left out. Its PAW file is pslibrary's, regenerated with an added f projector that was set by agreement with VASP.", "Pr's filled 4f level can really lie above the anions' bands, and narrow the gap greatly.", "The gap in r²SCAN is usually too narrow, unless a real 4f level lies inside it.", "The ground state's values with spin–orbit coupling are our DFT code's without it, plus the changes that VASP finds in r²SCAN, since our DFT code can't add it with our PAW files that hold 4f electrons in the core."], "values": {"mean_charges_e": {"Pr": 2.24, "Sn": 2.57, "O": -1.37}, "charges_of_unlike_sites_e": {"O1": -1.43, "O2": -1.37}, "mean_basin_volumes_Å3": {"Pr": 16.9, "Sn": 10.2, "O": 14.0}}, "structure": {"origin_choice": 2, "cell": {"a": 10.671}, "sites": [["Pr", "16c", 0, 0, 0], ["Sn", "16d", 0.5, 0.5, 0.5], ["O", "8a", 0.125, 0.125, 0.125], ["O", "48f", 0.4187, 0.125, 0.125]], "relaxed_in": "r²SCAN", "starting_structure": "a calculated one from the Materials Project"}, "ground_state": {"method": "r²SCAN", "program": "our DFT code", "energy_above_hull_meV_per_atom": 0, "magnetic_order_without_4f_moments": "none"}, "run_times": {"this_property": ["Our DFT code, r²SCAN single point with Bader charges (22 atoms, 5×5×5 k-mesh): 33 s on 4 vCPUs (AMD EPYC)."]}}